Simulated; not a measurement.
{"formula": "Ca2AuIn", "space_group": "P4/mmm", "property": "relaxed structure and formation energy", "method": {"name": "r²SCAN", "program": "dft", "known_error": "On alloys and other crystals with few anions or none in our tests, it missed measured formation enthalpies by 0.05 eV per atom and volumes by 1.5% on average. Its competing phases and elements may have used any of our builds. Put on one zero, their energies agreed within 0.13 meV per atom in nine of ten, but about one magnetic run in fifty ended in another state."}, "notes": ["A learned potential took the relaxation's first steps, and DFT finished it. No distortion of lower symmetry was looked for, except any that an order of spins or orbitals brings, so the crystal may be unstable against one.", "The values with spin–orbit coupling rest on a further run, with no atom moved. All the others leave it out.", "The hull is built from a list of measured and predicted phases of these elements, in the same method. Most of those were relaxed by a learned potential and then loosely by DFT, which in a few left the potential's cell as it was.", "In our tests the cohesive energies of 22 transition metals missed by 0.4 eV per atom on average, and a compound carries its elements' errors in proportion.", "The states at the Fermi level are averaged over about 0.1 eV.", "The formation energy is relative to fcc Ca, fcc Au and tetragonal In.", "Our list of phases has no other structure of this formula, so none was compared."], "values": {"formation_energy_eV_per_atom": -0.689, "energy_above_hull_meV_per_atom": 30, "cohesive_energy_eV_per_atom": 3.19, "band_gap_eV": 0.0, "states_at_fermi_level_per_eV_per_atom": 0.57, "unenhanced_sommerfeld_coefficient_mJ_per_K2_per_mol_of_atoms": 1.35, "density_g_per_cm3": 6.29, "volume_Å3_per_atom": 25.88, "magnetic_order": "none", "formation_energy_with_spin_orbit_eV_per_atom": -0.694, "band_gap_with_spin_orbit_eV": 0.0, "states_at_fermi_level_with_spin_orbit_per_eV_per_atom": 0.51, "dimensions_of_bonding": 3, "is_polar": false, "nearest_neighbours_Å": {"Ca–Au": 3.12, "Ca–In": 3.36}, "neighbours": {"Ca": "4 Au at 3.12 Å, 4 In at 3.36 Å and 5 Ca at 3.60 Å", "Au": "8 Ca at 3.12 Å and 4 Au at 3.60 Å", "In": "8 Ca at 3.36 Å and 4 In at 3.60 Å"}, "shortest_distances_of_other_pairs_Å": {"Au–In": 3.99}, "lowest_mixture_of_other_formulas": [{"formula": "CaIn", "space_group": "I4/mmm", "share_of_atoms": 0.5, "formation_energy_eV_per_atom": -0.586, "structure_is_from": "the Materials Project"}, {"formula": "CaAu", "space_group": "P2_1/m", "share_of_atoms": 0.5, "formation_energy_eV_per_atom": -0.853, "structure_is_by_analogy": true}], "energy_above_that_mixture_meV_per_atom": 30}, "structure": {"cell": {"a": 3.602, "c": 7.98}, "sites": [["Ca", "2g", 0, 0, 0.2258], ["Au", "1c", 0.5, 0.5, 0], ["In", "1d", 0.5, 0.5, 0.5]], "relaxed_in": "r²SCAN", "before_relaxation": {"source": "a calculated one, made by putting other elements into a structure from the Materials Project or the Crystallography Open Database and relaxing it with the learned potential PET-OMat", "space_group": "P4/mmm", "cell": {"a": 3.616, "c": 8.082}, "sites": [["Ca", "2g", 0, 0, 0.2274], ["Au", "1c", 0.5, 0.5, 0], ["In", "1d", 0.5, 0.5, 0.5]]}}, "notes_on_the_results": {"notes": ["The relaxed crystal is itself among the listed phases, one from Alexandria.", "No lower state came from starting with parallel or opposed spins."]}, "run_times": {"relaxation_and_ground_state": ["The learned potential PET-MAD, first guess at the structure, which DFT may not use (4 atoms): 11 s on 4 vCPUs (AMD EPYC).", "r²SCAN single point, 11 runs: from 6 s (4 atoms, 294 k-points, light settings) to 18 s (8 atoms, 192 k-points, spin-polarised, light settings) on 4 vCPUs (AMD EPYC), summing to 1.9 min.", "r²SCAN relaxation (4 atoms, 384 k-points, 6 steps): 18 s on 4 vCPUs (Intel Xeon).", "r²SCAN relaxation (4 atoms, 2,028 k-points, 6 steps): 14 s on 16 vCPUs (AMD EPYC).", "r²SCAN single point with band energies (4 atoms, 432 k-points, bands at 205 k-points): 14 s on 4 vCPUs (AMD EPYC).", "r²SCAN single point with density of states (4 atoms, 1,600 k-points): 22 s on 4 vCPUs (Intel Xeon).", "r²SCAN+SOC single point with density of states (4 atoms, 1,600 k-points): 19 s on 16 vCPUs (AMD EPYC).", "Together these used 21 vCPU-minutes."]}}